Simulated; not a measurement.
{"material": "amorphous SiO₂/largely crystalline HfO₂ with an oxide layer of Rb, at 10.9×10¹⁴ cations/cm²", "family": "thinner and thicker dipole layers between amorphous silica and largely crystalline hafnia", "design": {"dopant": "Rb", "codopant": null, "share": 50, "cations": 12}, "added_cations_1e14_per_cm2": {"Rb": 10.88}, "method": "Learned potentials made this structure. NEP89 quenched the two films, and PET-MAD relaxed them, and then, with every mass set to 25 u, melted the middle of the stack at 5000 K, held it at 3200 K for 4.5 ps, cooled it to 1400 K in 9 ps and then to 100 K, and relaxed it. r²SCAN at 500 eV (PAW, Γ point, dipole correction) then relaxed it for up to 12 steps, towards 0.12 eV/Å. Atoms tagged 0 stayed where the potentials put them, and those tagged 2 moved as one body. The undoped stacks' and crystalline oxides' values were calculated beforehand in the DFT code, with the same PAW files. A threshold shift is the vacuum step of a blank, which is the same stack with a layer of HfO₂, less this stack's. The blank's layer has as many cations as this one. What HSE06 adds to the blank is taken from a blank with eight. No cell was tested for whether bonds still join the silica to the hafnia.", "check_against_measurements": "At this dose the method failed its check. With La, Al and Y, mean shifts from the blank were 0.37 V off, where predicting no shift gives 0.29, though the three came out in the measured order. From the stack with no layer, which wasn't the check's zero, they were 0.20 V off. The measured values were interpolated or scaled from other doses, and the other elements and quantities are unchecked at this one. No measured shift was compared for Rb.", "limits": "There is no silicon channel, gate metal or fixed charge, and the layer was put at the interface by hand. The potentials have no explicit long-range electrostatics. PET-MAD's energies favour large dipoles more than r²SCAN's do, so it probably exaggerates differences between layers. The slab's free faces can set its gap. The melt's height is fixed by an assumed volume for each oxide, which the added thickness mostly repeats.", "note": "This is one small glass. Its step scatters from glass to glass by 0.6 to 1.2 V, depending on the layer, so only the mean of many is a prediction. A state's shares are as the DFT code divides it among the atoms, and another division would give other shares.", "zero_of_the_shifts": "The blank only adds HfO₂ to HfO₂, which should shift nothing, yet its vacuum step lies 0.41 ± 0.05 V from that of the stack with no layer, for an unknown cause. So the zero of these shifts is unsure by about that much, and those from the blank were mostly more negative than the measured ones.", "threshold_shift_of_all_cells_V": {"mean": -2.973, "standard_error": 0.124, "cells": 98, "mean_from_the_stack_with_no_layer": -2.576}, "r2SCAN": {"vacuum_step_hafnia_less_silica_eV": 1.554, "slab_gap_eV": 2.363, "highest_filled_state_shares": {"Si": 0.0, "O": 0.93, "Hf": 0.05, "Rb": 0.02}, "lowest_empty_state_shares": {"Si": 0.22, "O": 0.65, "Hf": 0.0, "Rb": 0.13}, "threshold_shift_V": -3.7, "largest_force_left_eV_per_angstrom": 0.073, "dopants": {"Rb": {"effective_coordination_number": 4.8, "oxygen_bond_angstrom": 2.84, "share_of_its_oxygens_on_Si": 0.49, "share_of_its_oxygens_on_Hf": 0.51}}, "Si_O_Si_bridges": 46, "oxygens_on_one_Si": 4, "O_O_bonds": 0}, "structure_from_the_learned_potentials": {"cell_angstrom": [10.5, 10.5, 31.0], "elements": "Si O O Si O O Si O O O O O O O O O O O Si Si O Si O O O O Si Si O O Si O O Si Si O Si O Si Si O O O O Si Si O O O O O O O Si Si O O O Si Si Si O O Si O O O Si O O O Si O Hf Hf O Hf O O O Hf O O Hf O O O O O O Hf Hf Hf O O O O Hf O Hf Hf O O Hf Hf O O Hf O Hf Hf O Hf O Hf O Hf O O O O O Hf O O Hf O O O Hf O O O O O O O O O O O Hf O Hf Rb Rb Rb Rb Rb Rb Rb Rb Rb O O O O Rb Rb O Rb O", "tags": "110110010111001001101111011001000100010100000111100100100011011010001010111222122112212221121211222211121221122221121111221122121121211221221112111111111111111111", "positions_angstrom": [[4.24, 9.71, 11.549], [2.989, 6.44, 10.034], [6.627, 9.704, 5.508], [9.537, 1.336, 10.975], [6.026, 5.976, 12.089], [6.718, 4.893, 7.702], [4.509, 2.993, 8.415], [5.881, 2.92, 9.271], [7.6, 8.615, 7.8], [0.171, 0.706, 12.065], [4.851, 6.857, 14.353], [7.013, 9.702, 10.224], [5.556, 5.339, 5.365], [1.045, 4.351, 6.026], [4.055, 9.735, 9.954], [8.348, 3.036, 8.365], [1.243, 9.675, 5.639], [7.494, 4.597, 10.352], [2.236, 5.638, 11.276], [0.204, 8.68, 6.415], [4.46, 8.223, 12.108], [7.064, 10.351, 11.736], [2.848, 10.387, 12.189], [9.251, 8.392, 9.966], [4.457, 6.346, 7.484], [8.024, 1.236, 11.543], [4.727, 6.714, 12.796], [7.862, 9.688, 6.585], [9.864, 2.401, 6.328], [1.89, 4.101, 10.806], [4.021, 10.445, 8.525], [7.293, 3.114, 5.917], [2.915, 6.08, 5.392], [1.081, 2.972, 9.979], [3.371, 5.82, 8.547], [4.822, 3.277, 6.836], [7.117, 3.914, 8.946], [9.737, 0.408, 9.631], [1.555, 5.878, 6.281], [7.384, 5.998, 11.179], [3.652, 4.265, 8.964], [3.831, 10.454, 5.404], [1.917, 5.953, 7.862], [3.85, 1.557, 8.614], [6.113, 4.17, 6.363], [1.559, 0.282, 11.268], [7.098, 7.092, 10.008], [0.842, 6.096, 11.964], [5.442, 0.238, 11.979], [1.891, 1.73, 6.257], [5.171, 9.845, 7.543], [1.891, 1.582, 10.373], [8.015, 0.734, 7.073], [0.844, 2.901, 6.762], [10.055, 5.523, 13.027], [9.223, 9.119, 5.907], [2.683, 10.059, 7.689], [0.941, 3.118, 8.375], [10.389, 9.416, 9.463], [7.697, 8.465, 9.429], [2.395, 0.167, 6.202], [10.238, 6.441, 14.327], [7.56, 9.527, 12.965], [8.362, 2.306, 6.894], [1.184, 9.424, 10.453], [4.749, 7.971, 5.485], [0.517, 7.113, 6.024], [4.431, 6.442, 5.87], [8.684, 6.108, 12.127], [0.293, 8.938, 8.022], [10.079, 2.801, 10.596], [5.069, 9.499, 5.944], [3.679, 0.719, 18.2], [6.556, 2.3, 21.463], [1.256, 9.179, 21.477], [3.76, 9.158, 23.816], [4.877, 7.41, 24.105], [6.242, 0.407, 25.577], [10.323, 5.95, 19.898], [3.758, 5.663, 23.816], [4.875, 0.409, 24.102], [5.21, 5.744, 19.9], [5.164, 1.861, 15.588], [7.541, 9.152, 25.205], [3.76, 2.161, 23.814], [10.311, 7.5, 22.014], [9.01, 5.656, 23.816], [6.286, 2.153, 23.618], [8.685, 0.403, 25.627], [5.082, 7.404, 22.003], [9.407, 0.362, 19.655], [2.292, 9.157, 25.209], [3.696, 7.436, 19.998], [3.436, 3.91, 25.628], [8.263, 7.091, 18.35], [4.994, 3.917, 21.96], [8.685, 3.901, 25.626], [4.875, 3.911, 24.102], [8.69, 7.404, 25.633], [7.537, 2.152, 25.203], [3.82, 2.249, 16.924], [7.967, 9.423, 20.315], [7.92, 1.54, 20.334], [2.289, 2.159, 25.204], [9.074, 7.572, 20.015], [0.993, 3.909, 25.578], [9.012, 9.152, 23.816], [3.819, 0.506, 20.269], [2.686, 9.309, 19.973], [10.129, 7.404, 24.108], [10.125, 3.904, 24.103], [1.04, 9.148, 23.625], [7.54, 5.653, 25.205], [5.363, 0.368, 21.865], [6.378, 8.978, 21.44], [3.441, 7.411, 25.635], [1.081, 2.046, 21.445], [0.251, 3.882, 21.959], [7.58, 7.17, 21.356], [5.149, 9.034, 19.889], [6.288, 9.15, 23.621], [6.248, 7.404, 25.579], [4.096, 3.931, 19.992], [2.302, 7.411, 21.533], [6.243, 3.907, 25.577], [2.289, 5.659, 25.208], [2.23, 2.658, 15.914], [1.036, 2.153, 23.62], [5.307, 2.183, 19.915], [0.987, 5.782, 21.475], [6.287, 5.654, 23.62], [3.177, 7.126, 18.186], [1.038, 5.653, 23.623], [7.506, 4.073, 21.321], [2.409, 0.413, 21.791], [3.436, 0.41, 25.627], [9.009, 2.152, 23.813], [2.795, 2.407, 20.389], [0.998, 7.404, 25.584], [0.994, 0.409, 25.578], [10.34, 0.378, 21.909], [6.336, 5.64, 21.558], [2.583, 5.177, 20.385], [10.126, 0.403, 24.103], [9.034, 8.208, 16.201], [6.504, 0.233, 18.048], [8.753, 3.904, 19.04], [10.034, 8.572, 12.782], [10.193, 2.07, 15.609], [3.198, 2.633, 13.363], [1.367, 4.777, 18.031], [7.179, 3.364, 13.368], [1.696, 9.414, 17.586], [0.027, 9.07, 19.804], [3.415, 5.712, 12.435], [4.106, 3.913, 17.973], [9.218, 0.27, 17.726], [5.432, 9.661, 14.802], [5.692, 6.23, 17.244], [0.199, 1.907, 19.681], [2.408, 5.869, 15.194], [9.933, 3.97, 13.287]]}, "structure_after_r2SCAN": {"cell_angstrom": [10.5, 10.5, 31.0], "elements": "Si O O Si O O Si O O O O O O O O O O O Si Si O Si O O O O Si Si O O Si O O Si Si O Si O Si Si O O O O Si Si O O O O O O O Si Si O O O Si Si Si O O Si O O O Si O O O Si O Hf Hf O Hf O O O Hf O O Hf O O O O O O Hf Hf Hf O O O O Hf O Hf Hf O O Hf Hf O O Hf O Hf Hf O Hf O Hf O Hf O O O O O Hf O O Hf O O O Hf O O O O O O O O O O O Hf O Hf Rb Rb Rb Rb Rb Rb Rb Rb Rb O O O O Rb Rb O Rb O", "tags": "110110010111001001101111011001000100010100000111100100100011011010001010111222122112212221121211222211121221122221121111221122121121211221221112111111111111111111", "positions_angstrom": [[4.22, 9.749, 11.541], [3.013, 6.488, 9.996], [6.627, 9.704, 5.508], [9.507, 1.374, 10.938], [5.948, 5.979, 11.973], [6.718, 4.893, 7.702], [4.509, 2.993, 8.415], [5.882, 2.918, 9.262], [7.6, 8.615, 7.8], [0.14, 0.754, 12.026], [4.906, 6.896, 14.265], [6.996, 9.749, 10.187], [5.556, 5.339, 5.365], [1.045, 4.351, 6.026], [4.035, 9.744, 9.942], [8.348, 3.036, 8.365], [1.243, 9.675, 5.639], [7.499, 4.628, 10.32], [2.198, 5.726, 11.236], [0.204, 8.68, 6.415], [4.434, 8.255, 12.055], [7.038, 10.396, 11.711], [2.832, 10.427, 12.177], [9.242, 8.431, 9.96], [4.457, 6.346, 7.484], [7.996, 1.276, 11.496], [4.696, 6.745, 12.731], [7.862, 9.688, 6.585], [9.864, 2.401, 6.328], [1.854, 4.192, 10.751], [4.021, 10.445, 8.525], [7.293, 3.114, 5.917], [2.915, 6.08, 5.392], [1.06, 3.024, 9.989], [3.371, 5.82, 8.547], [4.822, 3.277, 6.836], [7.117, 3.914, 8.946], [9.727, 0.442, 9.588], [1.555, 5.878, 6.281], [7.351, 6.029, 11.147], [3.652, 4.265, 8.964], [3.831, 10.454, 5.404], [1.917, 5.953, 7.862], [3.85, 1.557, 8.614], [6.113, 4.17, 6.363], [1.55, 0.347, 11.266], [7.077, 7.119, 9.965], [0.779, 6.228, 11.797], [5.421, 0.285, 11.925], [1.891, 1.73, 6.257], [5.171, 9.845, 7.543], [1.9, 1.658, 10.395], [8.015, 0.734, 7.073], [0.844, 2.901, 6.762], [10.064, 5.604, 12.926], [9.223, 9.119, 5.907], [2.683, 10.059, 7.689], [0.941, 3.118, 8.375], [10.382, 9.451, 9.46], [7.686, 8.496, 9.436], [2.395, 0.167, 6.202], [10.275, 6.505, 14.216], [7.538, 9.555, 12.92], [8.362, 2.306, 6.894], [1.186, 9.497, 10.425], [4.749, 7.971, 5.485], [0.517, 7.113, 6.024], [4.431, 6.442, 5.87], [8.637, 6.186, 12.088], [0.293, 8.938, 8.022], [10.046, 2.833, 10.546], [5.069, 9.499, 5.944], [3.894, 0.88, 17.671], [6.694, 2.549, 20.94], [1.415, 9.398, 20.955], [3.929, 9.396, 23.288], [5.047, 7.648, 23.577], [6.412, 0.645, 25.05], [10.468, 6.147, 19.356], [3.928, 5.902, 23.289], [5.044, 0.647, 23.574], [5.368, 5.975, 19.374], [5.433, 2.096, 15.147], [7.71, 9.39, 24.678], [3.929, 2.399, 23.287], [10.478, 7.73, 21.468], [9.18, 5.894, 23.289], [6.456, 2.391, 23.091], [8.854, 0.641, 25.1], [5.233, 7.647, 21.456], [9.563, 0.593, 19.182], [2.462, 9.395, 24.682], [3.892, 7.706, 19.475], [3.605, 4.149, 25.101], [8.326, 7.259, 17.942], [5.139, 4.161, 21.418], [8.854, 4.139, 25.099], [5.044, 4.15, 23.575], [8.859, 7.643, 25.106], [7.707, 2.39, 24.676], [4.037, 2.426, 16.461], [8.137, 9.654, 19.83], [8.057, 1.778, 19.81], [2.459, 2.397, 24.677], [9.233, 7.781, 19.558], [1.163, 4.147, 25.051], [9.181, 9.39, 23.288], [3.988, 0.727, 19.778], [2.837, 9.559, 19.452], [10.298, 7.642, 23.58], [10.294, 4.142, 23.576], [1.21, 9.386, 23.098], [7.709, 5.892, 24.678], [5.524, 0.626, 21.333], [6.548, 9.214, 20.946], [3.611, 7.649, 25.108], [1.253, 2.265, 20.95], [0.448, 4.109, 21.412], [7.741, 7.412, 20.896], [5.319, 9.313, 19.393], [6.458, 9.389, 23.094], [6.417, 7.643, 25.051], [4.24, 4.19, 19.473], [2.463, 7.641, 20.978], [6.413, 4.146, 25.049], [2.459, 5.898, 24.681], [2.44, 2.63, 15.412], [1.206, 2.391, 23.093], [5.468, 2.447, 19.357], [1.15, 6.009, 20.927], [6.457, 5.892, 23.093], [3.506, 7.51, 17.61], [1.207, 5.891, 23.095], [7.649, 4.318, 20.79], [2.586, 0.644, 21.283], [3.605, 0.648, 25.1], [9.179, 2.39, 23.285], [2.935, 2.645, 19.836], [1.168, 7.642, 25.056], [1.163, 0.647, 25.05], [10.503, 0.604, 21.364], [6.488, 5.886, 21.046], [2.721, 5.426, 19.792], [10.295, 0.641, 23.576], [9.12, 8.506, 15.932], [6.699, 0.494, 17.63], [8.707, 4.213, 18.46], [10.027, 8.637, 12.763], [10.392, 2.056, 15.088], [3.598, 2.804, 13.008], [1.306, 4.216, 17.788], [7.242, 3.482, 13.582], [1.84, 9.694, 17.088], [0.178, 9.286, 19.27], [3.355, 5.789, 12.398], [4.175, 4.152, 17.428], [9.384, 0.504, 17.236], [5.271, 9.666, 14.869], [5.955, 6.341, 16.812], [0.354, 2.134, 19.176], [2.571, 6.079, 15.479], [9.956, 4.045, 13.097]]}, "run_times": ["melt and quench of 2 cells with the learned potential PET-MAD, 64 runs (162 atoms): 3,650 to 7,437 s each on 4 vCPUs (AMD EPYC).", "r²SCAN relaxation, 106 runs (162 atoms): 187 to 972 s each on 16 vCPUs (AMD EPYC, Intel Xeon).", "HSE06 single point, 4 runs (162 atoms): 448 to 1,031 s each on 16 vCPUs (AMD EPYC, Intel Xeon).", "r²SCAN relaxation (162 atoms): 435 s on 16 vCPUs (AMD EPYC)."]}